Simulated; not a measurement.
{"formula": "ZrTa2B4", "space_group": "Immm", "property": "Bader charges", "method": {"name": "r²SCAN, with Bader's analysis of the density", "program": "our DFT code", "known_error": "In our tests on over 100 crystals, our DFT code's and VASP's mean charges of an element differed by 0.01 e in the median, and by about 0.3 e at most, in perchlorates, where our DFT code's match a calculation with all the electrons."}, "notes": ["Sites are numbered by element in the order of the structure's list, and are given only where an element's atoms differ by 0.05 e or more.", "A Bader charge is not an oxidation state: in a salt it's usually smaller, and in an alloy it also counts how the atoms share the space.", "Our own script averages the atoms' charges, and gives any maximum of the density on a bond between two like atoms of a non-metal or metalloid to those atoms.", "Electrons between the atoms, as in an electride, count as an atom's unless the density has a maximum there.", "The values leave out spin–orbit coupling."], "values": {"mean_charges_e": {"Zr": 1.67, "Ta": 1.16, "B": -1.0}, "charges_of_unlike_sites_e": {"B1": -0.9, "B2": -1.1}, "mean_basin_volumes_Å3": {"Zr": 11.2, "Ta": 13.2, "B": 9.5}}, "structure": {"cell": {"a": 3.162, "b": 3.373, "c": 14.168}, "sites": [["Zr", "2a", 0, 0, 0], ["Ta", "4j", 0.5, 0, 0.1865], ["B", "4i", 0, 0, 0.4341], ["B", "4j", 0.5, 0, 0.3647]], "relaxed_in": "r²SCAN", "starting_structure": "a calculated one from the Alexandria database"}, "ground_state": {"method": "r²SCAN", "program": "our DFT code", "energy_above_hull_meV_per_atom": 28, "magnetic_order": "none"}, "run_times": {"this_property": ["Our DFT code, r²SCAN single point with Bader charges (7 atoms, 1,296 k-points): 20 s on 4 vCPUs (AMD EPYC)."]}}